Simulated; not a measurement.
{"formula": "Ni2ZrIn", "space_group": "Fm-3m", "property": "optical response and colour of a metal", "method": {"name": "r²SCAN", "program": "dft", "known_error": "In our tests on 21 metals, its reflectance near 633 nm missed the measured one by 4 percentage points in the median, but by 19 to 28 in copper, TiN and AuAl₂, and in an earlier test by 38 in VN."}, "notes": ["The spectrum is that of independent particles, without local fields or spin–orbit coupling. The free electrons' damping isn't calculated, but taken as 0.1 eV. The transitions between bands are smeared by 0.1 eV, and their lifetimes, which would smooth peaks and dips, are left out.", "A reflectance is a flat surface's at normal incidence, and the colour is that of its mirror reflection in daylight. They and ε are means over polarisations. The film is free-standing and has that mean ε, and the sunlight is AM1.5G. The sphere is far smaller than the wavelength, and a value for a range is a mean over photon energy. The dip is the lowest clear local minimum from 390 to 750 nm, and its place is only rough.", "The lowest plasmon is taken as the first energy at which ε₁ rises through zero with an ε₂ under 2, or under 5 if that zero is sharp. The strongest peak of energy loss can lie far higher. Over 8 eV ε₁ often grazes zero, so the plasmon can be many eV wide, and another zero could have counted. Its energy hasn't been tested against measurement."], "values": {"unscreened_plasma_energy_of_free_electrons_eV": 4.21, "lowest_plasmon_eV": 13.94, "interband_onset_eV": null, "reflectance_percent": {"450 nm": 44, "550 nm": 40, "633 nm": 48, "650 nm": 50}, "permittivity_at_633_nm": {"ε1": 0.86, "ε2": 15}, "dip_in_reflectance": {"wavelength_nm": 540, "reflectance_percent": 40}, "interband_ε2": {"0.5 eV": 47, "0.75 eV": 48, "1 eV": 21, "1.25 eV": 13, "1.5 eV": 12, "2 eV": 14, "3 eV": 14, "5 eV": 9.5}, "colour_CIELAB": {"L*": 71, "a*": 6, "b*": -2, "C*": 7}, "sunlight_absorbed_by_an_opaque_piece_percent": 48, "daylight_through_a_10_nm_film_percent": 34, "absorption_of_a_small_sphere_in_water_um2_per_um3": {"400 to 700 nm": 14, "700 to 1350 nm": 7.6}, "mean_interband_ε2_from_800_to_2500_nm": 27}, "structure": {"cell": {"a": 6.269}, "sites": [["Ni", "8c", 0.25, 0.25, 0.25], ["Zr", "4a", 0, 0, 0], ["In", "4b", 0.5, 0.5, 0.5]], "relaxed_in": "r²SCAN", "starting_structure": "a calculated one from the Materials Project"}, "ground_state": {"method": "r²SCAN", "program": "dft", "energy_above_hull_meV_per_atom": 1, "magnetic_order": "none"}, "notes_on_the_results": {"notes": ["The mean ε₁ first rises through zero at 1.39 eV, but with an ε₂ of 13 that is too damped to count as a plasmon. The lowest zero that is sharp, or has little loss, is the plasmon at 13.94 eV.", "Up to 8 eV, the mean ε₂ of the transitions between bands has local peaks of 20 at 1.8 eV, 20 at 3.9 eV and 7.0 at 7.2 eV. It is already over 1 at 0.3 eV, the lowest energy that is looked at, so no onset is given. A clear window, in which it stays under 1 just above the plasmon, is looked for only where the plasmon lies under 5 eV.", "Between 0.5 and 5 eV, a small sphere of it in water absorbs with its most prominent peak at 1.36 eV, where its cross-section for each volume is 11 μm² per μm³ and ε is −1.0 + 13i. By 5 eV that cross-section has risen further, to 51. The sphere's plasmon needs ε₁ near −3.5 and a small ε₂."]}, "run_times": {"this_property": ["r²SCAN single point with independent-particle optics (4 atoms, 1,024 k-points, 35 empty bands): 56 s on 4 vCPUs (AMD EPYC)."]}}